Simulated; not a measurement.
{"material": "amorphous B₆₆Ba₁₇Si₁₇ oxide", "family": "silicate glasses and oxynitrides", "design": {"base": "B", "second": "Ba", "second_percent": 17, "third": "Si", "third_percent": 17, "fourth": null, "fourth_percent": 0, "nitrogen": 0}, "nominal_atomic_percent": {"B": 26.4, "Ba": 6.8, "O": 60.0, "Si": 6.8}, "method": "One cell of this glass, which learned potentials quenched from the melt and DFT then relaxed. One cell's values scatter about the glass's. Springs kept the hot anions from pairing. So fast a quench leaves more disorder than a real glass has, and the composition may really crystallise or unmix. VASP then calculated the cells in r²SCAN+rVV10 at one k-point, without spin. A cell counts as relaxed if no force is over 0.15 eV/Å. A learned potential proposes how the ions follow a strain or a field, and directions in which it slides are pinned. That can leave one cell's modulus a fifth too high. The moduli are Voigt's averages, an upper bound. Neighbours are counted within 1.32 times the cation's usual distance to its three nearest anions, and their means are over the cations. The mean bond length averages each kind of bond's median. The formation energy is from the elements' crystals and molecules, whose runs had their own cutoff and k-meshes, with no correction. The electrons' responses are plain r²SCAN's. The spectrum is of independent electrons on a finer mesh, with the empty bands raised by HSE06's shift. Tauc's line is fitted where α is 30,000 to 200,000 per cm, and no gap is given where it ends well below the cells' lowest transitions. The index is at 633 nm, from ε∞ in a finite field, with that spectrum's dispersion.", "check_against_measurements": {"summary": "Against measurements on dense films and bulk glasses of oxides and oxynitrides, this method's mean error, and its root-mean-square error in a change, were: density 1% low and 5% (45 cases); Young's modulus 18% low and 21% (29 cases); index 1% high and 3% (34 cases); dielectric constant κ 3% low and 37% (76 cases); Tauc gap 13% low and 23% (31 cases, and 1 with no value). Over amorphous materials of all sorts, they were 1% high and 2% for 50 bond lengths, and 1% high and 13% for 53 coordination numbers. No formation energy or thermal conductivity was compared.", "properties": {"density": {"bar": "met", "least_change_taken_as_resolved": "12%"}, "Young's modulus": {"bar": "missed, with an error in a change of 21% (23% among films), against a bar of 11% and 64% for predicting no change", "least_change_taken_as_resolved": "26%"}, "refractive index": {"bar": "missed, with an error in a change of 4.1% among films, against a bar of 3.5% and 19% for predicting no change", "least_change_taken_as_resolved": "7%"}, "dielectric constant κ": {"bar": "missed, with an error in a change of 37% (45% among films), against a bar of 15% and 90% for predicting no change", "least_change_taken_as_resolved": "57%"}, "Tauc gap": {"bar": "missed, with an error in a change of 23%, against a bar of 9% and 39% for predicting no change", "least_change_taken_as_resolved": "26%"}, "mean bond length": {"bar": "missed, with an error in a change of 2.7% among films, against a bar of 2% and 22% for predicting no change", "least_change_taken_as_resolved": "4%"}, "mean coordination number": {"bar": "missed, with an error in a change of 13% (15% among films), against a bar of 10% and 69% for predicting no change", "least_change_taken_as_resolved": "17%"}}}, "atoms_in_the_cell": {"B": 26, "Ba": 7, "O": 60, "Si": 7}, "density_g_per_cm3": 3.204, "youngs_modulus_gpa": 66.844, "mean_coordination": 4.45, "mean_bond_length_angstrom": 1.958, "formation_energy_ev_per_atom": -2.817, "static_dielectric_constant": 7.186, "refractive_index": 1.601, "tauc_gap_ev": 6.594, "bulk_modulus_gpa": 49.488, "shear_modulus_gpa": 26.216, "electronic_dielectric_constant": 2.528, "hse06_gap_between_levels_at_gamma_ev": 5.641, "failures": [], "structure_from_the_learned_potential": {"cubic_cell_side_angstrom": 10.747, "positions_angstrom": {"B": [[7.647, 7.135, 0.36], [8.064, 5.57, 7.728], [3.855, 3.683, 10.571], [5.45, 7.824, 10.422], [6.435, 0.692, 4.086], [2.031, 2.382, 1.081], [1.634, 0.406, 2.87], [0.959, 3.788, 7.051], [2.187, 4.769, 9.025], [3.539, 7.901, 5.842], [7.723, 2.564, 8.815], [8.251, 6.686, 2.773], [10.27, 5.954, 3.951], [7.214, 2.594, 2.475], [2.502, 5.634, 0.539], [2.665, 1.86, 7.095], [8.669, 4.349, 3.302], [6.455, 3.322, 0.127], [2.698, 0.291, 9.114], [0.515, 1.195, 10.266], [7.205, 7.719, 8.743], [9.244, 4.051, 7.465], [3.128, 8.968, 10.34], [2.401, 3.617, 3.123], [3.107, 9.283, 3.938], [8.153, 8.383, 6.601]], "Ba": [[5.085, 5.745, 2.873], [5.137, 4.364, 7.483], [5.662, 10.65, 7.074], [9.626, 1.359, 5.937], [10.072, 4.252, 10.613], [10.299, 9.171, 9.758], [4.549, 0.366, 1.558]], "O": [[4.259, 8.224, 0.17], [2.027, 1.074, 1.795], [3.21, 6.69, 5.293], [0.482, 8.966, 4.941], [6.269, 7.107, 0.565], [8.345, 3.037, 3.124], [3.41, 2.532, 0.602], [10.02, 0.789, 10.385], [1.41, 2.302, 7.024], [10.504, 9.93, 7.276], [9.241, 5.314, 8.377], [9.455, 6.939, 3.527], [5.893, 8.151, 9.193], [5.149, 3.866, 4.759], [9.956, 4.631, 3.682], [3.622, 10.228, 9.749], [6.744, 1.925, 8.212], [3.71, 8.06, 7.178], [7.746, 8.757, 7.862], [3.679, 4.958, 0.668], [7.199, 7.612, 3.165], [0.451, 8.525, 2.336], [1.116, 7.606, 7.177], [8.977, 2.844, 8.258], [5.302, 3.57, 10.249], [3.211, 3.796, 9.298], [3.034, 2.566, 3.726], [2.902, 5.872, 8.264], [2.644, 10.511, 3.613], [1.668, 3.463, 2.007], [1.661, 5.421, 10.257], [1.02, 2.368, 0.056], [7.932, 4.542, 6.818], [2.6, 4.883, 3.632], [3.053, 8.25, 3.055], [3.733, 2.293, 6.309], [8.116, 7.543, 9.894], [6.27, 10.003, 3.551], [2.243, 9.22, 0.728], [7.768, 5.324, 3.032], [1.04, 4.275, 8.374], [1.898, 4.474, 6.136], [6.567, 3.367, 1.506], [3.133, 0.852, 7.942], [8.539, 6.791, 1.314], [7.072, 6.463, 7.981], [3.727, 9.063, 5.133], [10.324, 3.853, 6.582], [2.096, 6.572, 1.469], [7.605, 3.097, 10.148], [0.667, 6.299, 4.592], [8.949, 9.573, 3.604], [2.296, 8.248, 9.392], [5.038, 1.111, 4.432], [9.348, 7.763, 6.37], [0.335, 0.203, 3.277], [6.692, 1.408, 2.761], [7.306, 8.703, 5.573], [7.324, 0.776, 5.122], [1.433, 0.39, 9.557]], "Si": [[7.456, 9.0, 3.958], [0.019, 8.598, 6.469], [1.947, 8.109, 1.847], [10.546, 9.4, 3.543], [2.481, 7.391, 8.057], [4.309, 2.523, 4.773], [2.036, 5.555, 5.004]]}}, "structure_relaxed_by_dft": {"cubic_cell_side_angstrom": 10.752, "positions_angstrom": {"B": [[7.671, 7.115, 0.348], [8.076, 5.564, 7.71], [3.889, 3.75, 10.609], [5.455, 7.792, 10.429], [6.422, 0.711, 4.07], [2.109, 2.39, 1.084], [1.678, 0.432, 2.881], [0.959, 3.75, 7.034], [2.176, 4.746, 9.032], [3.543, 7.893, 5.861], [7.679, 2.532, 8.807], [8.267, 6.712, 2.771], [10.281, 6.0, 3.979], [7.246, 2.604, 2.492], [2.435, 5.649, 0.538], [2.672, 1.816, 7.072], [8.682, 4.38, 3.338], [6.477, 3.362, 0.139], [2.705, 0.236, 9.099], [0.579, 1.209, 10.24], [7.213, 7.721, 8.739], [9.228, 4.026, 7.444], [3.136, 8.941, 10.362], [2.347, 3.633, 3.137], [3.124, 9.266, 3.94], [8.153, 8.39, 6.599]], "Ba": [[5.09, 5.755, 2.857], [5.147, 4.345, 7.479], [5.631, 10.618, 7.048], [9.633, 1.341, 5.909], [10.083, 4.087, 10.589], [10.311, 9.196, 9.819], [4.615, 0.349, 1.52]], "O": [[4.265, 8.188, 0.182], [2.095, 1.082, 1.796], [3.217, 6.68, 5.312], [0.473, 9.026, 4.978], [6.288, 7.06, 0.548], [8.357, 3.062, 3.168], [3.512, 2.594, 0.674], [10.058, 0.895, 10.381], [1.412, 2.254, 6.975], [10.466, 9.937, 7.326], [9.241, 5.275, 8.377], [9.466, 6.978, 3.536], [5.898, 8.146, 9.202], [5.099, 3.88, 4.741], [9.972, 4.669, 3.717], [3.635, 10.195, 9.747], [6.669, 1.916, 8.227], [3.7, 8.057, 7.202], [7.736, 8.768, 7.857], [3.643, 5.03, 0.678], [7.215, 7.653, 3.132], [0.447, 8.583, 2.366], [1.113, 7.632, 7.191], [8.924, 2.81, 8.22], [5.342, 3.717, 10.28], [3.228, 3.803, 9.335], [2.922, 2.582, 3.804], [2.87, 5.855, 8.261], [2.668, 10.491, 3.601], [1.663, 3.466, 1.989], [1.608, 5.389, 10.254], [1.17, 2.351, 10.749], [7.938, 4.547, 6.78], [2.555, 4.913, 3.618], [3.036, 8.214, 3.072], [3.756, 2.259, 6.315], [8.132, 7.55, 9.887], [6.26, 10.018, 3.549], [2.268, 9.23, 0.751], [7.774, 5.352, 3.063], [1.049, 4.207, 8.367], [1.888, 4.455, 6.123], [6.608, 3.386, 1.518], [3.131, 0.807, 7.928], [8.566, 6.787, 1.309], [7.086, 6.467, 7.965], [3.745, 9.052, 5.142], [10.323, 3.813, 6.578], [1.973, 6.592, 1.442], [7.6, 3.052, 10.15], [0.666, 6.342, 4.642], [8.959, 9.635, 3.628], [2.289, 8.222, 9.426], [5.008, 1.146, 4.338], [9.352, 7.767, 6.375], [0.368, 0.257, 3.293], [6.746, 1.398, 2.742], [7.313, 8.707, 5.562], [7.275, 0.805, 5.143], [1.437, 0.331, 9.543]], "Si": [[7.463, 9.029, 3.952], [0.006, 8.617, 6.498], [1.922, 8.121, 1.864], [10.559, 9.467, 3.57], [2.467, 7.382, 8.077], [4.266, 2.528, 4.758], [2.03, 5.563, 5.016]]}}, "run_times": ["melt and quench on the learned potential PET-MAD-S 1.6 (with VASP's single points, to correct its pressure), 6 runs (97 to 100 atoms): 6,690 to 7,162 s each on 4 vCPUs (AMD EPYC).", "r²SCAN+rVV10 relaxation in VASP, 6 runs (97 to 100 atoms): 262 to 1,286 s each on 16 vCPUs (AMD EPYC, Intel Xeon).", "r²SCAN response to a field in VASP, 4 runs (97 to 100 atoms): 725 to 1,635 s each on 16 vCPUs (AMD EPYC, Intel Xeon).", "r²SCAN+rVV10 force constants in VASP, 4 runs (97 to 100 atoms): 432 to 664 s each on 16 vCPUs (AMD EPYC, Intel Xeon).", "r²SCAN+rVV10 elastic constants in VASP, 6 runs (97 to 100 atoms): 688 to 1,514 s each on 16 vCPUs (AMD EPYC).", "HSE06 levels in VASP, 4 runs (97 to 100 atoms): 115 to 147 s each on 16 vCPUs (AMD EPYC, Intel Xeon).", "r²SCAN optical spectrum in VASP, 4 runs (97 to 100 atoms): 409 to 901 s each on 16 vCPUs (AMD EPYC, Intel Xeon).", "r²SCAN response to a field in VASP (again, by damped steps, as the Born charges had missed their sum rule) (97 atoms): 2,052 s on 16 vCPUs (AMD EPYC)."]}